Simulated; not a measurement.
{"formula": "C12H10Br2Te", "space_group": "I4_1", "property": "Bader charges", "method": {"name": "r²SCAN+rVV10, with Bader's analysis of the density", "program": "our DFT code", "known_error": "In our tests on over 100 crystals, our DFT code's and VASP's mean charges of an element differed by 0.01 e in the median, and by about 0.3 e at most, in perchlorates, where our DFT code's match a calculation with all the electrons."}, "notes": ["Sites are numbered by element in the order of the structure's list, and are given only where an element's atoms differ by 0.05 e or more.", "A Bader charge is not an oxidation state: in a salt it's usually smaller, and in an alloy it also counts how the atoms share the space.", "Our own script averages the atoms' charges, and gives any maximum of the density on a bond between two like atoms of a non-metal or metalloid to those atoms.", "The values leave out spin–orbit coupling.", "The remaining notes are on the crystal's structure and ground state.", "In a crystal of molecules, the gap in r²SCAN+rVV10 was typically 35 to 45% narrower than by G₀W₀ in our tests."], "values": {"mean_charges_e": {"C": -0.09, "H": 0.08, "Te": 1.3, "Br": -0.5}, "charges_of_unlike_sites_e": {"C1": -0.4, "C2": -0.04, "C3": -0.01, "C4": -0.02, "C5": -0.03, "C6": -0.02}, "mean_basin_volumes_Å3": {"C": 11.4, "H": 6.2, "Te": 24.8, "Br": 40.2}}, "structure": {"cell": {"a": 11.363, "c": 9.444}, "sites": [["C", "8b", 0.0043, 0.6406, 0], ["C", "8b", 0.0047, 0.8284, 0.1853], ["C", "8b", 0.0828, 0.3522, 0.1032], ["C", "8b", 0.082, 0.2573, 0.1961], ["C", "8b", 0.0914, 0.8201, 0.0822], ["C", "8b", 0.0915, 0.7258, 0.9881], ["H", "8b", 0.0053, 0.9015, 0.259], ["H", "8b", 0.0815, 0.1508, 0.8616], ["H", "8b", 0.1135, 0.6595, 0.3245], ["H", "8b", 0.1491, 0.251, 0.2771], ["H", "8b", 0.1594, 0.7192, 0.9082], ["Te", "4a", 0, 0, 0.6001], ["Br", "8b", 0.0088, 0.2378, 0.5946]], "relaxed_in": "r²SCAN+rVV10", "starting_structure": "a measured one from the Crystallography Open Database"}, "ground_state": {"method": "r²SCAN+rVV10", "program": "our DFT code", "energy_above_hull_meV_per_atom": 165, "magnetic_order": "none"}, "run_times": {"this_property": ["Our DFT code, r²SCAN+rVV10 single point with Bader charges (50 atoms, 4×4×4 k-mesh): 20 s on 16 vCPUs (AMD EPYC)."]}}